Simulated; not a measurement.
{"formula": "Bi2MnSe4", "space_group": "C2/m", "property": "orbital make-up of the electronic states", "method": {"name": "r²SCAN+rVV10, with Löwdin's projections of the states", "program": "our DFT code", "known_error": "In our tests on 61 crystals, our DFT code and VASP agreed within 0.05 eV on a centre and 1 point on a share nine times in ten, but another choice of orbitals often changes a share by 10 to 60% of itself, and typically moves a centre by 0.1 eV, or by 0.3 for an early metal's d and 0.7 for a metal's p."}, "notes": ["Our DFT code projects the states on free atoms' orbitals, made orthogonal by Löwdin's method, and our own script averages over energy, so counts and shares are approximate.", "A shell's centre is the mean energy of the middle 80% of its filled states, over all its element's atoms, and its marks are the means around their 10% and 90% points. Its count includes its share of the bonds, so a formally empty shell has one too.", "Energies are from the valence-band top, and states are counted down to −12 eV, or −17 for Bi 6s, Bi 6p and Se 4p. A shell may have gaps between its marks, so its centre is a mean and needn't be a level. Weight in a distant band can pull a mark far out, and the centre too.", "The shares of the highest filled and the lowest empty state are means over any states that are degenerate with them. Those within 0.3 eV can differ, since a flatter band nearby can outweigh that state.", "The rest of the states lies in shells that aren't named, such as most elements' outer s, or in no orbital, as between the atoms. Most metals' empty p shells aren't projected on, so their neighbours' counts and shares take in part of that weight.", "These states are calculated without spin–orbit coupling, which would split Bi 6p and Se 4p, and could mix or swap the make-up of the band edges.", "The remaining notes are on the crystal's structure and ground state.", "A crystal with this formula and space group has been made, but this one began from another, predicted structure, and needn't have the same arrangement of atoms.", "Without spin–orbit coupling, the gap in r²SCAN+rVV10 of a compound of Pb, Bi or Po can be far wider than the real one, as it is in PbTe and Bi₂Te₃.", "With spin–orbit coupling a gap in r²SCAN+rVV10 is usually too narrow, so it needn't be nearer the real one than the gap without.", "r²SCAN+rVV10 can choose the wrong magnetic order, or give one to a crystal that really has none."], "caution": "The crystal's structure or ground state is in some doubt; see the notes after the results.", "values": {"filled_shells": {"Bi 6s": {"electrons_per_atom": 2.0, "centre_eV": -10.37, "lower_mark_eV": -13.7, "upper_mark_eV": -3.6}, "Bi 6p": {"electrons_per_atom": 2.3, "centre_eV": null, "lower_mark_eV": null, "upper_mark_eV": -1.7}, "Mn 3d": {"electrons_per_atom": 5.3, "centre_eV": -3.08, "lower_mark_eV": -4.2, "upper_mark_eV": -1.3}, "Se 4p": {"electrons_per_atom": 4.7, "centre_eV": -2.49, "lower_mark_eV": -4.9, "upper_mark_eV": -0.7}}, "shares_within_0.3_eV_of_the_valence_band_top_percent": {"Se 4p": 72, "Mn 3d": 14, "Bi 6s": 7, "Bi 6p": 5, "the rest": 3}, "shares_within_0.3_eV_of_the_conduction_band_bottom_percent": {"Bi 6p": 55, "Se 4p": 12, "Mn 3d": 11, "the rest": 23}, "shares_of_the_highest_filled_state_percent": {"Se 4p": 77, "Mn 3d": 11, "Bi 6s": 8, "Bi 6p": 2, "the rest": 2}, "shares_of_the_lowest_empty_state_percent": {"Bi 6p": 60, "Mn 3d": 9, "Se 4p": 4, "the rest": 27}}, "structure": {"cell": {"a": 14.559, "b": 4.043, "c": 7.15, "beta": 117.18}, "sites": [["Bi", "4i", 0.2725, 0, 0.283], ["Mn", "2a", 0, 0, 0], ["Se", "4i", 0.1102, 0, 0.4292], ["Se", "4i", 0.3823, 0, 0.0256]], "relaxed_in": "r²SCAN+rVV10", "starting_structure": "a calculated one from the Alexandria database"}, "ground_state": {"method": "r²SCAN+rVV10", "program": "our DFT code", "energy_above_hull_meV_per_atom": 48, "magnetic_order": "antiferromagnetic"}, "notes_on_the_results": {"notes": ["Part of Bi 6p lies far down, among the s bands, which pull its lower mark down to −11.1 eV, and can pull its centre too, which comes out at −4.11 eV, so neither is given as a value.", "The remaining notes are on the crystal's structure and ground state.", "Another structure of this formula, one from the Materials Project in space group C2/m too but with its atoms arranged differently, lies 47 meV per atom below the crystal."]}, "run_times": {"this_property": ["Our DFT code, r²SCAN+rVV10 single point with density of states (14 atoms, 72 k-points, 560-point k-mesh for the density of states, spin-polarised): 1.7 min on 16 vCPUs (AMD EPYC)."]}}